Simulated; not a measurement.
{"formula": "Pt5GeSi", "space_group": "P4/mmm", "property": "orbital make-up of the electronic states", "method": {"name": "r²SCAN, with Löwdin's projections of the states", "program": "our DFT code", "known_error": "In our tests on 61 crystals, our DFT code and VASP agreed within 0.05 eV on a centre and 1 point on a share nine times in ten, but another choice of orbitals often changes a share by 10 to 60% of itself, and typically moves a centre by 0.1 eV, or by 0.3 for an early metal's d and 0.7 for a metal's p."}, "notes": ["Our DFT code projects the states on free atoms' orbitals, made orthogonal by Löwdin's method, and our own script averages over energy, so counts and shares are approximate.", "A shell's centre is the mean energy of the middle 80% of its filled states, over all its element's atoms, and its marks are the means around their 10% and 90% points. Its count includes its share of the bonds, so a formally empty shell has one too.", "Energies are from the Fermi level, and states are counted down to −12 eV, or −17 for Ge 4s, Ge 4p and Si 3p. A shell may have gaps between its marks, so its centre is a mean and needn't be a level. Weight in a distant band can pull a mark far out, and the centre too.", "Densities of states are of both spins, and are converged to about 5%, except beside narrow peaks and in dips. Those at the Fermi level are averaged over about 0.1 eV, so beside a steep edge they take in its tail.", "The rest of the states lies in shells that aren't named, such as most elements' outer s, or in no orbital, as between the atoms. Most metals' empty p shells aren't projected on, so their neighbours' counts and shares take in part of that weight.", "These states are calculated without spin–orbit coupling, which would split Pt 5d."], "values": {"filled_shells": {"Pt 5d": {"electrons_per_atom": 9.0, "centre_eV": -3.69, "lower_mark_eV": -6.4, "upper_mark_eV": -1.4}, "Ge 4s": {"electrons_per_atom": 1.6, "centre_eV": -9.01, "lower_mark_eV": -11.4, "upper_mark_eV": -1.4}, "Ge 4p": {"electrons_per_atom": 2.6, "centre_eV": -5.31, "lower_mark_eV": -7.6, "upper_mark_eV": -1.8}, "Si 3p": {"electrons_per_atom": 2.9, "centre_eV": -5.29, "lower_mark_eV": -7.8, "upper_mark_eV": -1.4}}, "states_at_the_fermi_level_per_eV_per_atom": 0.12, "mean_states_per_eV_per_atom_in_ranges_from_the_fermi_level": {"−1.5 to 0 eV": 0.59, "−0.3 to 0 eV": 0.14, "0 to 0.3 eV": 0.14, "0 to 1.5 eV": 0.42}, "shares_at_the_fermi_level_percent": {"Pt 5d": 78, "Ge 4p": 12, "Si 3p": 2, "Ge 4s": 2, "the rest": 6}, "states_at_the_fermi_level_per_eV_per_atom_of_its_element": {"Pt 5d": 0.13, "Ge 4s": 0.019, "Ge 4p": 0.1, "Si 3p": 0.019}}, "structure": {"cell": {"a": 3.916, "c": 6.993}, "sites": [["Pt", "1a", 0, 0, 0], ["Pt", "4i", 0, 0.5, 0.2909], ["Ge", "1c", 0.5, 0.5, 0], ["Si", "1b", 0, 0, 0.5]], "relaxed_in": "r²SCAN", "starting_structure": "a calculated one from the Alexandria database"}, "ground_state": {"method": "r²SCAN", "program": "our DFT code", "energy_above_hull_meV_per_atom": 65, "magnetic_order": "none"}, "notes_on_the_results": {"notes": ["Within 1.5 eV of the Fermi level the density of states, per eV and atom and averaged over about 0.1 eV, is highest (1.14) at the lower end of that range. Within 1.5 eV of the Fermi level it is lowest (0.12) at the Fermi level."]}, "run_times": {"this_property": ["Our DFT code, r²SCAN single point with density of states (7 atoms, 405 k-points, 2,890-point k-mesh for the density of states): 49 s on 4 vCPUs (Intel Xeon)."]}}